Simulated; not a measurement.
{"subject": "A step of wet etching: the Si–N bond of Si(SiH₃)₂(NH₂)–NHSiH₃, attacked in water by H₃O⁺ (hydrolysis), with 3 further water molecules", "context": "The cluster is a free molecule that stands for one site of silicon-rich nitride, with no lattice to hold it. The etchant is met in acid baths. Clusters and etchants are crossed systematically, so this needn't be a workable etch, and one step's rate isn't a film's etch rate.", "cluster_smiles": "N[Si:1]([SiH3])([SiH3])[NH:2][SiH3]", "etchant_smiles": "[OH3+:3]", "numbered_atoms": "1 is the centre, 2 leaves it, and 3 or an atom like it attacks. Protons on N, O, S and halogens are free to move, so the names are of the starting forms.", "total_charge": 1, "method": {"search": "A learned potential (OrbMol-v2), with a correction for the solvent that we fitted to DFT, searched at random for the complexes, intermediates and saddles, with protons passing directly or by way of the other molecules. It kept only paths on which the named etchant breaks the named bond, though a water may bind the centre too, and which leave the cluster's other bonds whole. So an attack by another of the molecules, on another bond or on a capping group may be faster. Most of that search ran on a quicker network that we taught to copy the potential, which then refined the lowest. All structures are closed shells, so no path by way of radicals, or of the solid's own electrons and holes, was searched.", "structures_and_vibrations": "B3LYP-D4 in PySCF, in a C-PCM continuum of water with SMD's radii (but at least 2 Å for metals), then converged the lowest candidates, followed each saddle downhill to both its ends by relaxations in short steps, and gave the vibrations, by differences of its forces. Its basis is def2-SVP on H to F, and def2-TZVP on heavier atoms without the main groups' f functions, with diffuse functions on N, chalcogens and halogens. Every structure, vibration and energy here is from DFT or beyond. ", "energies": "Final energies are single points by PySCF, in the def2-TZVPD basis with density fitting, in SMD's continuum of water at 25 °C, with SMD18's radii for Br and I and at least 2 Å for each metal. Elements past Kr have def2's scalar-relativistic core potentials, and there is no other relativity, no spin–orbit coupling and no counterpoise correction. The second continuum is C-PCM, with 1.2 times the van der Waals radii (1.32 Å for H, and at least 2.4 Å for metals) and no surface tensions. The values in a vacuum are on the same structures. There most ions with two or more negative charges don't bind their last electrons, which only the basis holds in. CCSD(T) is a composite estimate of its basis limit in a vacuum, with ωB97M-V's solvation energy added: Hartree–Fock in quadruple zeta, MP2's correlation extrapolated from triple and quadruple zeta (both by PySCF), and Psi4's DLPNO-CCSD(T) less its local MP2 in triple zeta, with its normal cut-offs, but for a tight one on pairs and looser ones on triples. The bases are jun-cc-pV(n+d)Z for H, B to F and Al to Cl, cc-pwCVnZ for the d block, and aug-cc-pwCVnZ less its highest diffuse shell for the heavier p block, with core potentials from Cu on. The d block's outer cores and the heavier p block's d shells are correlated, and other cores are frozen. On 14 small reactions of ours, the local approximation was 0.014 eV (0.6% of their mean size) from canonical CCSD(T) on average, and at most 0.04 eV (3%), and bound every complex a little too weakly.", "charges_and_bond_orders": "Charges, Wiberg's bond orders (both in intrinsic atomic orbitals) and frontier levels are ωB97M-V's in SMD. Atoms are numbered by their lines in that point's own structure, and angles are in degrees.", "free_energies": "A free energy adds to each method's energy the zero-point and thermal terms of a rigid rotor and harmonic oscillator, with Grimme's free-rotor entropy for soft modes, at 1 mol/L. Each state is the lowest arrangement that was found for it, with no symmetry number or entropy of conformers, so values are for one bond. Changes of conformer and of hydrogen bonds, the moves of protons away from an intermediate's centre or within the reactants' and products' complexes, and a metal's uptake of water are all taken to be fast.", "barriers_and_rates": "The barrier is the largest rise in free energy along the path, from the separate reactants, their complex, or any intermediate that is reached before that rise's top. B3LYP-D4, with estimated thermal terms, judges which minima off the path are so reached. But where such a minimum seemed deep enough to raise the barrier, and its way in lay within about 30 kJ/mol of that top, ωB97M-V at 25 °C settles it for all methods. Every method's barrier is along the path that is lowest by ωB97M-V, which needn't be its own lowest. Rates are Eyring's, with no tunnelling or recrossing. The continuum is that of pure water at 25 °C at every temperature, which is a rough stand-in for a hot or concentrated bath, and its own entropy is counted in the energy. Bringing molecules together costs a gas's entropy here, so a barrier from the separate reactants probably grows too fast with temperature, by roughly 15 kJ/mol in 100 K, and these rates give no reliable activation energy."}, "known_errors": "These calculations missed their check against measurements, in every method. On 31 measured rates of molecules in water, ωB97M-V's barriers are 13 kJ/mol (17%) off on average, which is over a hundredfold in rate. It orders 49 of 53 clearly different pairs of molecules' rates rightly, but its differences are about as far off as the measured ones are large. Against 19 etch rates of Si, Ge and their compounds, each taken as one site's barrier, it's 27 kJ/mol (30%) off, and orders only 16 of 21 clear pairs rightly, so it doesn't predict selectivities. Its 22 activation energies are 30 kJ/mol (51%) too low on average. No molecule tested an oxidation, fluoride's attack on Si, or any bond of Si or Ge but Si–O, and nothing tested HfO₂, ZrO₂, a low-k film or any III–V compound but AlN. For Si–N bonds, ωB97M-V's barriers are 38 kJ/mol (40%) too low on average against six etch rates of silicon nitride, and they wrongly make it faster than silica in dilute HF. Water's own path also runs in such a bath, so a barrier above water's doesn't mean that this etchant slows the step. In our own tests, three new searches in place of the one, with an earlier and less thorough way of following them up, moved 102 barriers by 4 kJ/mol (6%) on average, 13 of them by over 10, and by at most 26. Converging and vibrating the structures again in a triple-zeta basis on every atom moved 21 smaller cases' barriers by 1.2 kJ/mol (1.4%) on average, and by at most 4. The forces leave out the grid's response. Adding it, on a finer grid, moved 34 structures' free energies by 0.3 kJ/mol on average (0.4% of a typical barrier), and by at most 3.", "separate_reactants": {"about": "The zero of every level is the cluster alone at 1 mol/L, and the etchant together with its waters at 1 mol/L, each in the continuum.", "cluster": {"centre": "Si2", "centre's_charge": 0.91, "centre's_neighbours": [{"atoms": "Si2–N5", "group": "NH(Si), which leaves", "length_ang": 1.744, "bond_order": 0.79, "charge": -1.18, "hydrogen_bonds_accepted": 0}, {"atoms": "Si2–N1", "group": "NH₂", "length_ang": 1.729, "bond_order": 0.86, "charge": -1.03, "hydrogen_bonds_accepted": 0, "angle_from_the_leaving_atom": 118}, {"atoms": "Si2–Si3", "group": "SiH₃", "length_ang": 2.348, "bond_order": 0.95, "charge": 0.35, "angle_from_the_leaving_atom": 107}, {"atoms": "Si2–Si4", "group": "SiH₃", "length_ang": 2.35, "bond_order": 0.95, "charge": 0.34, "angle_from_the_leaving_atom": 109}], "highest_filled_eV": -9.337, "lowest_empty_eV": 0.945}, "etchant_with_its_waters": {"molecules": "H₃O⁺ + 3 H₂O", "highest_filled_eV": -12.24, "imaginary_modes_counted_as_real_per_cm": ["30i"]}}, "mechanism": "associative: the centre takes a new group, and the bond breaks afterwards", "lowest_path_found": [{"point": "the reactants' complex", "molecules": "Si₄H₁₃N₂⁺ + 4 H₂O", "free_energy_at_25_C_kJ_per_mol": {"ωB97M-V": -7.7, "PBE0-D3(BJ)": -11.1, "r²SCAN-D4": -6.4, "LC-ωPBE-D3(BJ)": -8.8, "ωB97M-V in C-PCM": -14.3}, "energy_without_thermal_terms_by_ωB97M-V_kJ_per_mol": -76.5, "centre": "Si2", "centre's_charge": 0.86, "centre's_neighbours": [{"atoms": "Si2–N5", "group": "NH(Si), which leaves", "length_ang": 1.71, "bond_order": 0.91, "charge": -1.16, "hydrogen_bonds_accepted": 0}, {"atoms": "Si2–N1", "group": "NH₃", "length_ang": 1.858, "bond_order": 0.6, "charge": -0.79, "hydrogen_bonds_accepted": 0, "angle_from_the_leaving_atom": 106}, {"atoms": "Si2–Si3", "group": "SiH₃", "length_ang": 2.352, "bond_order": 0.97, "charge": 0.39, "angle_from_the_leaving_atom": 113}, {"atoms": "Si2–Si4", "group": "SiH₃", "length_ang": 2.349, "bond_order": 0.96, "charge": 0.39, "angle_from_the_leaving_atom": 112}]}, {"point": "saddle 1", "what": "Between the two ends of its descents, Si2–O9 forms and H29 moves from O9 to O8.", "unstable_mode_per_cm": "547i", "that_mode_mostly_changes": ["O9–H29", "O8–H29"], "free_energy_at_25_C_kJ_per_mol": {"ωB97M-V": 12.4, "PBE0-D3(BJ)": 9.3, "r²SCAN-D4": 4.9, "LC-ωPBE-D3(BJ)": 9.3, "ωB97M-V in C-PCM": 15.8}, "energy_without_thermal_terms_by_ωB97M-V_kJ_per_mol": -57.7, "centre": "Si2", "centre's_charge": 0.93, "centre's_neighbours": [{"atoms": "Si2–N5", "group": "NH(Si), which leaves", "length_ang": 1.74, "bond_order": 0.8, "charge": -1.16, "hydrogen_bonds_accepted": 0}, {"atoms": "Si2–N1", "group": "NH₃", "length_ang": 2.105, "bond_order": 0.4, "charge": -0.77, "hydrogen_bonds_accepted": 0, "angle_from_the_leaving_atom": 88}, {"atoms": "Si2–Si3", "group": "SiH₃", "length_ang": 2.36, "bond_order": 0.93, "charge": 0.34, "angle_from_the_leaving_atom": 120}, {"atoms": "Si2–Si4", "group": "SiH₃", "length_ang": 2.361, "bond_order": 0.93, "charge": 0.34, "angle_from_the_leaving_atom": 121}, {"atoms": "Si2–O9", "group": "OH", "length_ang": 1.903, "bond_order": 0.43, "charge": -0.77, "hydrogen_bonds_accepted": 2, "angle_from_the_leaving_atom": 93}], "other_changing_bonds": [{"atoms": "O8–H29", "length_ang": 1.186, "bond_order": 0.44}, {"atoms": "O9–H29", "length_ang": 1.233, "bond_order": 0.4}]}, {"point": "intermediate 1", "what": "an adduct", "molecules": "Si₄H₁₄N₂O + H₃O⁺ + 2 H₂O", "free_energy_at_25_C_kJ_per_mol": {"ωB97M-V": 10.6, "PBE0-D3(BJ)": 7.9, "r²SCAN-D4": 4.9, "LC-ωPBE-D3(BJ)": 9.3, "ωB97M-V in C-PCM": 13.0}, "energy_without_thermal_terms_by_ωB97M-V_kJ_per_mol": -67.3, "centre": "Si2", "centre's_charge": 0.94, "centre's_neighbours": [{"atoms": "Si2–N5", "group": "NH(Si), which leaves", "length_ang": 1.76, "bond_order": 0.77, "charge": -1.14, "hydrogen_bonds_accepted": 1}, {"atoms": "Si2–N1", "group": "NH₃", "length_ang": 2.294, "bond_order": 0.29, "charge": -0.79, "hydrogen_bonds_accepted": 0, "angle_from_the_leaving_atom": 85}, {"atoms": "Si2–Si3", "group": "SiH₃", "length_ang": 2.357, "bond_order": 0.93, "charge": 0.34, "angle_from_the_leaving_atom": 120}, {"atoms": "Si2–Si4", "group": "SiH₃", "length_ang": 2.355, "bond_order": 0.94, "charge": 0.34, "angle_from_the_leaving_atom": 119}, {"atoms": "Si2–O9", "group": "OH", "length_ang": 1.781, "bond_order": 0.54, "charge": -0.85, "hydrogen_bonds_accepted": 1, "angle_from_the_leaving_atom": 91}]}, {"point": "saddle 2", "what": "Between the two ends of its descents, H23 moves from O7 to N5 and H27 moves from O8 to O7.", "unstable_mode_per_cm": "602i", "that_mode_mostly_changes": ["N5–H23", "O7–H23"], "free_energy_at_25_C_kJ_per_mol": {"ωB97M-V": 23.5, "PBE0-D3(BJ)": 17.0, "r²SCAN-D4": 12.6, "LC-ωPBE-D3(BJ)": 19.3, "ωB97M-V in C-PCM": 24.4}, "energy_without_thermal_terms_by_ωB97M-V_kJ_per_mol": -48.8, "centre": "Si2", "centre's_charge": 0.93, "centre's_neighbours": [{"atoms": "Si2–N5", "group": "NH(Si), which leaves", "length_ang": 1.808, "bond_order": 0.7, "charge": -1.06, "hydrogen_bonds_accepted": 1}, {"atoms": "Si2–N1", "group": "NH₃", "length_ang": 2.239, "bond_order": 0.32, "charge": -0.79, "hydrogen_bonds_accepted": 0, "angle_from_the_leaving_atom": 85}, {"atoms": "Si2–Si3", "group": "SiH₃", "length_ang": 2.356, "bond_order": 0.94, "charge": 0.35, "angle_from_the_leaving_atom": 118}, {"atoms": "Si2–Si4", "group": "SiH₃", "length_ang": 2.354, "bond_order": 0.94, "charge": 0.36, "angle_from_the_leaving_atom": 120}, {"atoms": "Si2–O9", "group": "OH", "length_ang": 1.762, "bond_order": 0.56, "charge": -0.89, "hydrogen_bonds_accepted": 1, "angle_from_the_leaving_atom": 89}], "other_changing_bonds": [{"atoms": "N5–H23", "length_ang": 1.406, "bond_order": 0.33}, {"atoms": "O7–H23", "length_ang": 1.141, "bond_order": 0.5}, {"atoms": "O7–H27", "length_ang": 1.048, "bond_order": 0.62}, {"atoms": "O8–H27", "length_ang": 1.486, "bond_order": 0.22}]}, {"point": "intermediate 2", "what": "an adduct", "molecules": "Si₄H₁₅N₂O⁺ + 3 H₂O", "free_energy_at_25_C_kJ_per_mol": {"ωB97M-V": -27.3, "PBE0-D3(BJ)": -27.1, "r²SCAN-D4": -29.1, "LC-ωPBE-D3(BJ)": -29.8, "ωB97M-V in C-PCM": -30.3}, "energy_without_thermal_terms_by_ωB97M-V_kJ_per_mol": -110.5, "centre": "Si2", "centre's_charge": 0.93, "centre's_neighbours": [{"atoms": "Si2–N5", "group": "NH₂(Si), which leaves", "length_ang": 2.091, "bond_order": 0.39, "charge": -0.93, "hydrogen_bonds_accepted": 0}, {"atoms": "Si2–N1", "group": "NH₃", "length_ang": 2.038, "bond_order": 0.45, "charge": -0.76, "hydrogen_bonds_accepted": 0, "angle_from_the_leaving_atom": 175}, {"atoms": "Si2–Si3", "group": "SiH₃", "length_ang": 2.357, "bond_order": 0.93, "charge": 0.35, "angle_from_the_leaving_atom": 90}, {"atoms": "Si2–Si4", "group": "SiH₃", "length_ang": 2.362, "bond_order": 0.93, "charge": 0.34, "angle_from_the_leaving_atom": 92}, {"atoms": "Si2–O10", "group": "OH", "length_ang": 1.667, "bond_order": 0.73, "charge": -0.88, "hydrogen_bonds_accepted": 1, "angle_from_the_leaving_atom": 84}]}, {"point": "held point 1", "what": "No lower saddle was found for this part, in which Si2–N5 breaks. In its place this is the structure relaxed with Si2–N5 held apart, from which DFT falls to the bonded side when it's let go.", "force_left_on_that_bond_eV_per_ang": 0.15, "free_energy_at_25_C_kJ_per_mol": {"ωB97M-V": -15.8, "PBE0-D3(BJ)": -12.4, "r²SCAN-D4": -14.7, "LC-ωPBE-D3(BJ)": -12.8, "ωB97M-V in C-PCM": -20.4}, "energy_without_thermal_terms_by_ωB97M-V_kJ_per_mol": -81.5, "centre": "Si2", "centre's_charge": 0.96, "centre's_neighbours": [{"atoms": "Si2–N5", "group": "NH₂(Si), which leaves", "length_ang": 3.815, "bond_order": 0, "charge": -1.03, "hydrogen_bonds_accepted": 0}, {"atoms": "Si2–N1", "group": "NH₃", "length_ang": 1.862, "bond_order": 0.62, "charge": -0.78, "hydrogen_bonds_accepted": 0, "angle_from_the_leaving_atom": 170}, {"atoms": "Si2–Si3", "group": "SiH₃", "length_ang": 2.356, "bond_order": 0.96, "charge": 0.39, "angle_from_the_leaving_atom": 64}, {"atoms": "Si2–Si4", "group": "SiH₃", "length_ang": 2.358, "bond_order": 0.94, "charge": 0.35, "angle_from_the_leaving_atom": 78}, {"atoms": "Si2–O10", "group": "OH", "length_ang": 1.639, "bond_order": 0.82, "charge": -0.91, "hydrogen_bonds_accepted": 0, "angle_from_the_leaving_atom": 83}]}, {"point": "the products' complex", "molecules": "Si₃H₉NO + SiH₆N⁺ + 3 H₂O", "free_energy_at_25_C_kJ_per_mol": {"ωB97M-V": -17.8, "PBE0-D3(BJ)": -27.2, "r²SCAN-D4": -30.2, "LC-ωPBE-D3(BJ)": -19.9, "ωB97M-V in C-PCM": -22.6}, "energy_without_thermal_terms_by_ωB97M-V_kJ_per_mol": -91.3, "centre": "Si2", "centre's_charge": 0.97, "centre's_neighbours": [{"atoms": "Si2–N5", "group": "NH₃(Si), which leaves", "length_ang": 3.675, "bond_order": 0, "charge": -0.81, "hydrogen_bonds_accepted": 0}, {"atoms": "Si2–N1", "group": "NH₃", "length_ang": 1.874, "bond_order": 0.57, "charge": -0.79, "hydrogen_bonds_accepted": 0}, {"atoms": "Si2–Si3", "group": "SiH₃", "length_ang": 2.359, "bond_order": 0.93, "charge": 0.34}, {"atoms": "Si2–Si4", "group": "SiH₃", "length_ang": 2.359, "bond_order": 0.93, "charge": 0.34}, {"atoms": "Si2–O8", "group": "O", "length_ang": 1.597, "bond_order": 0.99, "charge": -1.04, "hydrogen_bonds_accepted": 2}]}], "barrier": {"at_25_C_kJ_per_mol": {"ωB97M-V": 31.3, "PBE0-D3(BJ)": 28.2, "r²SCAN-D4": 19.1, "LC-ωPBE-D3(BJ)": 28.1, "ωB97M-V in C-PCM": 38.7}, "range_over_the_methods_kJ_per_mol": 19.6, "that_range_as_percent_of_ωB97M-V's_barrier": 63, "by_ωB97M-V_it_runs": "from the reactants' complex to saddle 2", "its_parts_by_ωB97M-V_kJ_per_mol": {"energy_in_a_vacuum": 50.4, "the_continuum": -22.7, "zero_point_energy": -3.1, "thermal_enthalpy": -6.4, "minus_T_times_entropy": 13.0}, "the_same_rise_by_the_structures'_B3LYP-D4_kJ_per_mol": 43.6}, "rates": [{"celsius": 25, "barrier_by_ωB97M-V_kJ_per_mol": 31.3, "log10_of_the_rate_per_second_with_1_mol_per_L_of_etchant": {"ωB97M-V": 7.3, "PBE0-D3(BJ)": 7.9, "r²SCAN-D4": 9.5, "LC-ωPBE-D3(BJ)": 7.9, "ωB97M-V in C-PCM": 6.0}, "log10_of_the_dilute_rate_constant_from_the_separate_reactants_by_ωB97M-V_L_per_mol_s": 8.7}, {"celsius": 80, "barrier_by_ωB97M-V_kJ_per_mol": 35.4, "log10_of_the_rate_per_second_with_1_mol_per_L_of_etchant": {"ωB97M-V": 7.6, "PBE0-D3(BJ)": 8.4, "r²SCAN-D4": 9.2, "LC-ωPBE-D3(BJ)": 8.3, "ωB97M-V in C-PCM": 6.8}}, {"celsius": 160, "barrier_by_ωB97M-V_kJ_per_mol": 52.5, "log10_of_the_rate_per_second_with_1_mol_per_L_of_etchant": {"ωB97M-V": 6.6, "PBE0-D3(BJ)": 7.4, "r²SCAN-D4": 7.9, "LC-ωPBE-D3(BJ)": 7.1, "ωB97M-V in C-PCM": 6.5}}], "other_minima": [{"point": "intermediate 3", "what": "an adduct", "molecules": "Si₄H₁₅N₂O⁺ + 3 H₂O", "free_energy_at_25_C_kJ_per_mol": {"ωB97M-V": 0.4, "PBE0-D3(BJ)": 0.7, "r²SCAN-D4": 0.3, "LC-ωPBE-D3(BJ)": -2.6, "ωB97M-V in C-PCM": -0.1}, "energy_without_thermal_terms_by_ωB97M-V_kJ_per_mol": -80.2, "centre": "Si2", "centre's_charge": 0.89, "centre's_neighbours": [{"atoms": "Si2–N5", "group": "NH(Si), which leaves", "length_ang": 1.754, "bond_order": 0.79, "charge": -1.14, "hydrogen_bonds_accepted": 1}, {"atoms": "Si2–N1", "group": "NH₃", "length_ang": 2.037, "bond_order": 0.45, "charge": -0.76, "hydrogen_bonds_accepted": 0, "angle_from_the_leaving_atom": 90}, {"atoms": "Si2–Si3", "group": "SiH₃", "length_ang": 2.362, "bond_order": 0.94, "charge": 0.35, "angle_from_the_leaving_atom": 119}, {"atoms": "Si2–Si4", "group": "SiH₃", "length_ang": 2.357, "bond_order": 0.94, "charge": 0.36, "angle_from_the_leaving_atom": 123}, {"atoms": "Si2–O9", "group": "OH₂", "length_ang": 1.985, "bond_order": 0.36, "charge": -0.72, "hydrogen_bonds_accepted": 0, "angle_from_the_leaving_atom": 87}]}], "ways_into_side_wells": [{"from": "the reactants' complex", "to": "intermediate 3", "point": "held point 2", "what": "No lower saddle was found for this part, in which Si2–O9 forms. In its place this is the structure relaxed with Si2–O9 held apart, from which DFT falls to the bonded side when it's let go.", "force_left_on_that_bond_eV_per_ang": 0.13, "free_energy_at_25_C_kJ_per_mol": {"ωB97M-V": 21.3, "PBE0-D3(BJ)": 22.6, "r²SCAN-D4": 23.2, "LC-ωPBE-D3(BJ)": 20.8, "ωB97M-V in C-PCM": 19.1}, "energy_without_thermal_terms_by_ωB97M-V_kJ_per_mol": -55.1, "centre": "Si2", "centre's_charge": 0.88, "centre's_neighbours": [{"atoms": "Si2–N5", "group": "NH(Si), which leaves", "length_ang": 1.738, "bond_order": 0.82, "charge": -1.15, "hydrogen_bonds_accepted": 1}, {"atoms": "Si2–N1", "group": "NH₃", "length_ang": 1.861, "bond_order": 0.64, "charge": -0.76, "hydrogen_bonds_accepted": 0, "angle_from_the_leaving_atom": 101}, {"atoms": "Si2–Si3", "group": "SiH₃", "length_ang": 2.354, "bond_order": 0.95, "charge": 0.38, "angle_from_the_leaving_atom": 114}, {"atoms": "Si2–Si4", "group": "SiH₃", "length_ang": 2.361, "bond_order": 0.94, "charge": 0.38, "angle_from_the_leaving_atom": 119}, {"atoms": "Si2–O9", "group": "OH₂", "length_ang": 3.366, "bond_order": 0, "charge": -0.81, "hydrogen_bonds_accepted": 0, "angle_from_the_leaving_atom": 76}]}], "net_reaction": {"about": "That bond's reaction with the neutral reagent, between separate molecules in the continuum with no explicit water, each at 1 mol/L but for water, which is pure. Against eight measured equilibria, ωB97M-V's net reactions are 28 kJ/mol (109%) too favourable for the four in which HF replaces a borate's OH, and 6 (47%) off on average for the rest.", "smiles": "N[Si]([SiH3])([SiH3])N[SiH3] + O >> N[SiH3] + N[Si](O)([SiH3])[SiH3]", "free_energy_at_25_C_kJ_per_mol": {"ωB97M-V": -35.7, "PBE0-D3(BJ)": -31.1, "r²SCAN-D4": -38.2, "LC-ωPBE-D3(BJ)": -29.9, "CCSD(T)": -33.0, "ωB97M-V in C-PCM": -40.4}, "energy_without_thermal_terms_by_ωB97M-V_kJ_per_mol": -18.9}, "other_saddles_or_held_points": {"about": "These are the structures' own B3LYP-D4 energies, with no thermal terms, above the reactants' complex. None is on the paths above.", "list": [{"between": ["intermediate 3", "intermediate 2"], "is_a_saddle": true, "energy_kJ_per_mol": 43.6, "changing_bonds_ang": ["N–H 1.67", "O–H 1.03", "O–H 1.16", "O–H 1.28", "O–H 1.63"]}, {"between": ["the reactants' complex", "intermediate 2"], "is_a_saddle": true, "energy_kJ_per_mol": 55.4, "changing_bonds_ang": ["N–H 1.68", "O–H 1.03", "O–H 1.14", "O–H 1.30", "O–H 1.65"]}]}, "starts_in_the_search": 11327, "series": ["Si–NHSiH₃, with NH₂ or SiH₃ on the centre, in which what changes is the number of SiH₃ groups on the centre", "Si(SiH₃)₂(NH₂)–NHSiH₃ with each etchant"], "structures_ang": {"the separate cluster": ["N -0.532 1.493 1.473", "Si 0.172 0.334 0.401", "Si 2.410 0.087 1.067", "Si 0.047 1.306 -1.734", "N -0.522 -1.265 0.351", "Si -1.806 -1.886 -0.625", "H -1.453 1.881 1.271", "H -0.401 1.407 2.481", "H 3.145 -0.797 0.121", "H 2.504 -0.526 2.422", "H 3.114 1.398 1.110", "H 0.355 0.331 -2.816", "H -1.292 1.896 -2.008", "H 1.046 2.408 -1.817", "H -0.209 -1.891 1.097", "H -1.427 -3.164 -1.283", "H -2.103 -0.870 -1.664", "H -3.049 -2.144 0.152"], "the reactants' complex": ["N 0.652 -0.290 1.444", "Si 0.089 -1.374 0.043", "Si -1.333 -2.971 1.022", "Si 2.053 -2.284 -0.868", "N -0.706 -0.345 -1.068", "Si -2.390 0.008 -1.277", "O 1.793 1.939 0.102", "O 1.424 1.231 -2.515", "O -0.589 3.172 0.793", "O -1.644 1.110 2.250", "H 1.236 0.494 1.077", "H 1.193 -0.777 2.170", "H -2.320 -2.337 1.932", "H -0.489 -3.913 1.801", "H -2.039 -3.716 -0.050", "H 1.676 -3.315 -1.868", "H 2.853 -1.224 -1.535", "H 2.867 -2.913 0.204", "H -0.069 0.195 -1.672", "H -3.146 -0.887 -0.369", "H -2.811 -0.240 -2.679", "H -2.709 1.421 -0.951", "H 1.761 1.737 -0.865", "H -0.174 0.165 1.905", "H 2.647 2.369 0.260", "H 1.249 1.945 -3.148", "H 2.120 0.693 -2.926", "H -0.413 4.002 1.261", "H 0.300 2.815 0.556", "H -1.332 1.931 1.793", "H -1.750 1.358 3.181"], "saddle 1": ["N 0.382 -2.831 -1.429", "Si 0.459 -0.997 -0.397", "Si 0.993 -2.174 1.578", "Si -1.810 -0.698 -0.977", "N 1.731 -0.505 -1.477", "Si 2.554 1.009 -1.644", "O -2.464 3.006 1.487", "O -0.386 2.829 -0.049", "O 0.489 0.655 0.545", "O -1.627 0.639 2.547", "H -0.314 -3.482 -1.048", "H 1.280 -3.327 -1.396", "H 1.849 -1.339 2.466", "H 1.720 -3.442 1.291", "H -0.239 -2.524 2.338", "H -2.321 0.671 -0.716", "H -2.655 -1.659 -0.214", "H -2.001 -0.997 -2.424", "H 2.039 -1.197 -2.159", "H 3.214 1.440 -0.385", "H 3.591 0.819 -2.688", "H 1.654 2.113 -2.068", "H -2.299 2.153 1.963", "H 0.155 -2.717 -2.423", "H -3.312 2.889 1.031", "H -0.620 2.866 -0.992", "H -1.246 2.954 0.484", "H 1.259 0.821 1.116", "H 0.043 1.752 0.205", "H -0.830 0.611 1.980", "H -1.289 0.662 3.455"], "intermediate 1": ["N 0.223 -3.081 -0.602", "Si -0.147 -1.076 0.449", "Si 0.664 -2.239 2.332", "Si -2.371 -1.457 -0.224", "N 0.987 -0.420 -0.727", "Si 2.222 0.737 -0.288", "O -0.778 1.201 -2.369", "O -1.349 2.411 -0.165", "O -0.341 0.526 1.202", "O 0.074 4.557 0.092", "H -0.324 -3.860 -0.222", "H 1.206 -3.365 -0.545", "H 0.545 -1.447 3.588", "H 2.102 -2.579 2.143", "H -0.072 -3.518 2.528", "H -3.262 -0.304 0.074", "H -2.917 -2.648 0.486", "H -2.458 -1.741 -1.684", "H 1.315 -1.076 -1.435", "H 2.781 0.478 1.064", "H 3.308 0.601 -1.290", "H 1.722 2.131 -0.322", "H -0.114 0.604 -1.942", "H 0.000 -3.035 -1.601", "H -0.284 1.710 -3.031", "H -0.792 3.257 -0.046", "H -1.176 2.054 -1.107", "H -0.687 0.533 2.107", "H -0.952 1.676 0.455", "H 1.007 4.304 0.187", "H -0.133 5.064 0.894"], "saddle 2": ["N 0.208 -2.993 -0.708", "Si -0.196 -1.118 0.447", "Si 0.744 -2.309 2.249", "Si -2.467 -1.428 -0.091", "N 0.923 -0.344 -0.742", "Si 2.186 0.727 -0.079", "O -0.529 1.090 -2.263", "O -1.466 2.447 -0.362", "O -0.422 0.455 1.208", "O 0.109 4.680 -0.068", "H 1.196 -3.268 -0.725", "H -0.080 -2.904 -1.688", "H 0.721 -1.528 3.515", "H 2.157 -2.677 1.954", "H -0.007 -3.576 2.472", "H -2.795 -2.758 -0.674", "H -2.918 -0.382 -1.048", "H -3.266 -1.264 1.156", "H 1.348 -1.011 -1.391", "H 2.613 0.275 1.264", "H 3.329 0.638 -1.018", "H 1.701 2.120 -0.024", "H 0.150 0.437 -1.620", "H -0.311 -3.793 -0.333", "H 0.017 1.606 -2.881", "H -0.929 3.266 -0.227", "H -0.957 1.753 -1.573", "H -0.792 0.450 2.103", "H -1.135 1.802 0.314", "H 0.994 4.349 0.156", "H -0.131 5.256 0.675"], "intermediate 2": ["N 0.962 -1.829 -1.094", "Si -0.553 -0.534 -0.668", "Si -1.635 -2.078 0.748", "Si -1.166 -0.475 -2.948", "N -1.975 0.915 -0.169", "Si -1.557 2.577 -0.739", "O 3.134 0.079 0.207", "O 0.373 1.142 2.686", "O 3.073 0.608 2.890", "O 0.531 0.555 -0.023", "H 1.652 -1.438 -1.747", "H 1.493 -2.092 -0.256", "H -1.011 -3.426 0.698", "H -3.066 -2.195 0.361", "H -1.574 -1.573 2.147", "H -0.069 0.101 -3.771", "H -2.403 0.317 -3.171", "H -1.403 -1.870 -3.410", "H -2.069 0.934 0.855", "H -2.822 3.302 -0.995", "H -0.776 3.236 0.322", "H -0.789 2.440 -1.993", "H 3.700 0.732 -0.232", "H 1.512 0.367 -0.024", "H 0.629 -2.705 -1.512", "H -2.899 0.627 -0.514", "H -0.193 0.454 3.070", "H 3.230 -0.172 3.444", "H 2.098 0.769 2.939", "H 3.221 0.264 1.178", "H 0.353 0.967 1.717"], "held point 1": ["N -1.911 -0.070 -0.915", "Si -0.063 -0.027 -0.689", "Si 0.846 1.086 -2.555", "Si 0.552 -2.288 -0.423", "N 3.743 0.146 -0.868", "Si 3.852 0.282 0.845", "O -1.885 0.775 2.390", "O -2.882 -1.569 1.356", "O -2.855 2.349 0.260", "O 0.144 0.898 0.647", "H -2.329 0.870 -0.722", "H -2.210 -0.367 -1.853", "H 1.684 0.160 -3.353", "H 1.638 2.256 -2.106", "H -0.277 1.564 -3.408", "H 2.011 -2.451 -0.625", "H 0.181 -2.757 0.938", "H -0.173 -3.104 -1.433", "H 3.839 -0.768 -1.309", "H 3.461 1.663 1.223", "H 5.203 0.026 1.428", "H 2.922 -0.700 1.454", "H -2.637 1.954 1.132", "H -1.796 0.845 3.352", "H -2.360 -0.710 -0.227", "H 4.159 0.867 -1.457", "H -2.421 -2.393 1.581", "H -3.826 -1.773 1.447", "H -3.811 2.504 0.284", "H -2.292 -0.105 2.206", "H -0.508 0.836 1.398"], "the products' complex": ["N 0.393 -0.238 -1.515", "Si -0.388 -1.419 -0.287", "Si 1.269 -3.069 0.027", "Si -2.299 -2.223 -1.413", "N 1.158 1.021 1.986", "Si 0.597 2.747 2.007", "O -1.472 1.906 -1.737", "O -0.712 -0.564 1.022", "O -2.540 1.333 0.714", "O 2.891 0.554 -0.249", "H 0.578 -0.660 -2.434", "H 1.302 0.125 -1.162", "H 1.666 -3.698 -1.262", "H 0.751 -4.132 0.929", "H 2.480 -2.469 0.652", "H -3.248 -1.113 -1.699", "H -1.931 -2.876 -2.699", "H -2.987 -3.225 -0.557", "H 1.490 0.689 2.900", "H 0.194 3.047 0.622", "H 1.743 3.569 2.445", "H -0.527 2.811 2.958", "H -1.906 0.574 0.879", "H -0.237 0.586 -1.675", "H 1.935 0.878 1.303", "H 3.510 -0.190 -0.180", "H -3.422 0.931 0.693", "H -1.957 1.753 -0.886", "H 0.371 0.343 1.651", "H 3.417 1.291 -0.598", "H -2.120 1.720 -2.433"], "intermediate 3": ["N 0.280 -2.593 -1.072", "Si 0.068 -0.849 -0.041", "Si 1.005 -1.825 1.895", "Si -2.278 -0.882 -0.276", "N 1.126 -0.032 -1.176", "Si 2.363 1.126 -0.734", "O -0.651 1.652 -2.808", "O -1.210 2.856 -0.422", "O -0.085 0.897 0.891", "O -1.173 0.806 3.291", "H -0.243 -3.370 -0.652", "H 1.257 -2.903 -1.137", "H 1.565 -0.818 2.830", "H 2.092 -2.761 1.497", "H -0.030 -2.613 2.618", "H -2.889 -0.784 1.077", "H -2.770 -2.129 -0.921", "H -2.747 0.278 -1.077", "H 1.427 -0.610 -1.963", "H 2.997 0.790 0.565", "H 3.388 1.068 -1.804", "H 1.835 2.507 -0.656", "H -0.029 1.043 -2.348", "H -0.060 -2.518 -2.039", "H -0.102 2.138 -3.442", "H -0.708 3.679 -0.320", "H -1.047 2.562 -1.354", "H -0.476 0.879 1.816", "H -0.512 1.679 0.403", "H -0.556 0.623 4.018", "H -1.838 0.101 3.344"], "held point 2": ["N 0.183 -2.501 -0.940", "Si 0.188 -1.186 0.377", "Si 1.071 -2.166 2.327", "Si -2.107 -0.677 0.603", "N 1.233 -0.005 -0.356", "Si 2.312 1.122 0.447", "O -0.550 1.575 -2.057", "O -1.300 3.312 0.021", "O -0.473 1.639 2.083", "O -1.101 -1.045 -2.973", "H -0.366 -3.331 -0.677", "H 1.121 -2.836 -1.198", "H 0.309 -3.411 2.605", "H 0.909 -1.230 3.467", "H 2.509 -2.489 2.143", "H -2.458 0.632 0.012", "H -2.476 -0.715 2.039", "H -2.867 -1.746 -0.101", "H 1.614 -0.315 -1.255", "H 1.835 2.519 0.340", "H 2.445 0.749 1.873", "H 3.630 1.020 -0.225", "H 0.106 1.140 -1.466", "H -0.265 -2.098 -1.804", "H -0.018 2.045 -2.718", "H -0.762 4.114 -0.062", "H -1.076 2.775 -0.773", "H 0.153 2.110 2.652", "H -0.732 2.293 1.392", "H -1.012 -0.088 -2.761", "H -2.056 -1.207 -3.017"]}, "run_times": ["search by a learned potential (OrbMol-v2) plus a model of solvation (31 atoms): 846 s on 32 vCPUs (AMD EPYC).", "convergence of saddles, with the descents to their ends, by B3LYP-D4 in C-PCM water, in PySCF, 6 runs (31 atoms): 548 to 1,160 s each on 8 vCPUs (AMD EPYC).", "relaxation of the lowest candidates by B3LYP-D4 in C-PCM water, in PySCF, 6 runs (18 to 31 atoms): 237 to 788 s each on 8 vCPUs (AMD EPYC, Intel Xeon).", "vibrations by B3LYP-D4 in C-PCM water, in PySCF, 9 runs (31 atoms): 511 to 927 s each on 32 vCPUs (AMD EPYC, Intel Xeon).", "def2-TZVPD single points in PySCF, in four functionals in SMD water, and in ωB97M-V also in C-PCM and a vacuum, 17 runs (3 to 31 atoms): 18 to 1,465 s each on 4 vCPUs (AMD EPYC).", "search by a learned potential (OrbMol-v2) plus a model of solvation, 5 runs (13 to 18 atoms): 52 to 310 s each on 16 vCPUs (AMD EPYC, Intel Xeon).", "vibrations by B3LYP-D4 in C-PCM water, in PySCF, 3 runs (14 to 18 atoms): 95 to 299 s each on 16 vCPUs (AMD EPYC).", "relaxation of the lowest candidates by B3LYP-D4 in C-PCM water, in PySCF, 5 runs (3 to 14 atoms): 17 to 111 s each on 4 vCPUs (AMD EPYC).", "vibrations by B3LYP-D4 in C-PCM water, in PySCF, 3 runs (3 to 13 atoms): 7 to 149 s each on 4 vCPUs (AMD EPYC, Intel Xeon).", "search by a learned potential (OrbMol-v2) plus a model of solvation, 2 runs (3 to 7 atoms): 10 to 22 s each on 4 vCPUs (AMD EPYC)."]}